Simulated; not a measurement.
{"formula": "PdPtS4", "space_group": "C2/m", "property": "refractive index and optical absorption", "method": {"name": "r²SCAN+rVV10 by independent particles, moved to HSE06's gap, without excitons, local fields, phonons or spin–orbit coupling", "program": "dft", "known_error": "In our tests on 54 crystals with direct gaps over 1.2 eV, it missed the refractive index measured below the gap by 3% on average, while Abbe numbers were about a quarter too high, and absorption near the edge was often only half the measured."}, "notes": ["Local fields would lower the index and the absorption most for light polarised perpendicular to its layers. In our tests on four layered semiconductors, that index less the one within the layers was 0.2 to 0.6 too high, so a large birefringence may be half the real one, and a small one many times too small or of the wrong sign. If p, d or f levels of Pt form a band edge, spin–orbit coupling mixes them, which can brighten a weak or forbidden transition, though not one that parity forbids, and can shrink the spread between polarisations.", "The onsets share the error of HSE06's gap. In our tests on nine compounds of Pd, Pt or Ir without moments, none an oxide, fluoride or chloride, HSE06 missed the measured gap by 0.3 eV on average, either way.", "Coordinates of k are in the reciprocal axes of the conventional cell."], "caution": "The crystal's structure or ground state is in some doubt; see the notes after the results.", "values": {"refractive_index_at_long_wavelengths": 3.67, "electronic_permittivity": 13.5, "refractive_index_at_589_nm": 4.92, "refractive_index_at_589_nm_by_polarisation": {"at 25° from a": 3.64, "at 15° from c": 5.26, "along b": 5.67}, "birefringence_at_long_wavelengths": 0.652, "birefringence_at_589_nm": 2.02, "abbe_number": null, "onset_of_direct_absorption_at_1_per_μm_eV": 1.56, "onset_above_band_gap_eV": 0.44, "onset_of_direct_absorption_at_10_per_μm_eV": 1.77, "direct_absorption_at_589_nm_per_μm": 38, "efficiency_of_an_ideal_solar_cell_0.5_μm_thick_by_direct_absorption_percent": 20.4}, "structure": {"cell": {"a": 11.218, "b": 3.518, "c": 6.09, "beta": 100.44}, "sites": [["Pd", "2a", 0, 0, 0], ["Pt", "2d", 0, 0.5, 0.5], ["S", "4i", 0.1134, 0, 0.372], ["S", "4i", 0.3864, 0, 0.1294]], "relaxed_in": "r²SCAN+rVV10", "starting_structure": "a calculated one from the Alexandria database"}, "ground_state": {"method": "r²SCAN+rVV10", "program": "dft", "energy_above_hull_meV_per_atom": 58, "magnetic_order": "none"}, "notes_on_the_results": {"notes": ["Every transition is moved up by 0.57 eV, which makes the least direct gap 1.52 eV, as in HSE06. The band gap in HSE06 is 1.12 eV, and without phonons nothing is absorbed between the two.", "The transition across r²SCAN+rVV10's least direct gap, at a point near k = (0.43, 0, −0.54), is weak: its Kane energy 2|p|²/m is 0.66 eV, as a mean over polarisations. The first transition at that point whose mean Kane energy is 1 eV or more lies 0.99 eV higher.", "Some polarisation reaches 1 per μm at 1.52 eV, and at 1.68 eV all of them do, a spread of 0.16 eV. The first polarisation lies at 7° from a and the last along b, 90° apart.", "Up to 9 eV, the mean ε₂, smoothed, has peaks of 15 at 2.2 eV, 19 at 2.7 eV, 4.4 at 6.2 eV and 6.0 at 7.9 eV.", "Light of 589 nm lies above the direct gap, so the index there is the real part of a complex one, which we haven't tested and which can change fast with the wavelength. The mean index doesn't rise from 656 nm to 486, where it is 4.86 and 4.58, so it has no Abbe number.", "Sunlight (AM1.5G) offers 43.7 mA/cm² above the band gap of 1.12 eV, of which a film 500 nm thick on a mirror, with no reflection at its front, absorbs 27.1 by direct transitions. With only the radiative loss of a perfect absorber with that gap, a film's efficiency would be 20.4%. With so indirect a gap a real film also absorbs with a phonon's help, as silicon does, and could be far more efficient.", "The remaining notes are on the crystal's structure and ground state.", "At its size, the gap in r²SCAN+rVV10 is typically 20 to 40% too narrow, by our tests, and can be under half the real one."]}, "run_times": {"this_property": ["HSE06 single point with band energies (6 atoms, 128 k-points, bands at 8 k-points): 21 s on 16 vCPUs (AMD EPYC).", "HSE06 single point (6 atoms, 128 k-points): 45 s on 16 vCPUs (AMD EPYC).", "r²SCAN+rVV10 single point with independent-particle optics, 2 runs (6 atoms, 288 k-points): 16 s (1 k-point for the optics, 20 empty bands) and 6.3 min (34 empty bands) on 4 vCPUs (AMD EPYC).", "Together these used 44 vCPU-minutes."]}}